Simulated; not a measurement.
{"material": "amorphous Al₇₉B₂₁ oxide", "family": "silicate glasses and oxynitrides", "design": {"base": "Al", "second": "B", "second_percent": 21, "third": null, "third_percent": 0, "fourth": null, "fourth_percent": 0, "nitrogen": 0}, "nominal_atomic_percent": {"Al": 31.6, "B": 8.4, "O": 60.0}, "method": "One cell of this glass, which learned potentials quenched from the melt and DFT then relaxed. One cell's values scatter about the glass's. Springs kept the hot anions from pairing. So fast a quench leaves more disorder than a real glass has, and the composition may really crystallise or unmix. VASP then calculated the cells in r²SCAN+rVV10 at one k-point, without spin. A learned potential proposes how the ions follow a strain or a field, and directions in which it slides are pinned. That can leave one cell's modulus a fifth too high. The moduli are Voigt's averages, an upper bound. Neighbours are counted within 1.32 times the cation's usual distance to its three nearest anions, and their means are over the cations. The mean bond length averages each kind of bond's median. The formation energy is from the elements' crystals and molecules, with no correction. The electrons' responses are plain r²SCAN's. The spectrum is of independent electrons on a finer mesh, with the empty bands raised by HSE06's shift. Tauc's line is fitted where α is 30,000 to 200,000 per cm, and no gap is given where it ends well below the cells' lowest transitions. The index is at 633 nm, from ε∞ in a finite field, with that spectrum's dispersion.", "check_against_measurements": {"summary": "Against measurements on dense films and bulk glasses of oxides and oxynitrides, this method's mean error, and its root-mean-square error in a change, were: density 1% low and 5% (45 cases); Young's modulus 18% low and 21% (29 cases); index 1% high and 3% (34 cases); dielectric constant κ 3% low and 37% (76 cases); Tauc gap 13% low and 23% (31 cases, and 1 with no value). Over amorphous materials of all sorts, they were 1% high and 2% for 50 bond lengths, and 1% high and 13% for 53 coordination numbers. No formation energy or thermal conductivity was compared.", "properties": {"density": {"bar": "met", "least_change_taken_as_resolved": "12%"}, "Young's modulus": {"bar": "missed, with an error in a change of 21% (23% among films), against a bar of 11% and 64% for predicting no change", "least_change_taken_as_resolved": "26%"}, "refractive index": {"bar": "missed, with an error in a change of 4.1% among films, against a bar of 3.5% and 19% for predicting no change", "least_change_taken_as_resolved": "7%"}, "dielectric constant κ": {"bar": "missed, with an error in a change of 37% (45% among films), against a bar of 15% and 90% for predicting no change", "least_change_taken_as_resolved": "45%"}, "Tauc gap": {"bar": "missed, with an error in a change of 23%, against a bar of 9% and 39% for predicting no change", "least_change_taken_as_resolved": "26%"}, "mean bond length": {"bar": "missed, with an error in a change of 2.7% among films, against a bar of 2% and 22% for predicting no change", "least_change_taken_as_resolved": "4%"}, "mean coordination number": {"bar": "missed, with an error in a change of 13% (15% among films), against a bar of 10% and 69% for predicting no change", "least_change_taken_as_resolved": "17%"}}}, "atoms_in_the_cell": {"Al": 31, "B": 9, "O": 60}, "density_g_per_cm3": 2.85, "youngs_modulus_gpa": 117.761, "mean_coordination": 4.225, "mean_bond_length_angstrom": 1.741, "formation_energy_ev_per_atom": -3.032, "static_dielectric_constant": 6.8, "refractive_index": 1.627, "tauc_gap_ev": 5.92, "bulk_modulus_gpa": 85.469, "shear_modulus_gpa": 46.349, "electronic_dielectric_constant": 2.611, "hse06_gap_between_levels_at_gamma_ev": 5.575, "failures": [], "structure_from_the_learned_potential": {"cubic_cell_side_angstrom": 10.349, "positions_angstrom": {"Al": [[3.459, 0.718, 5.228], [1.155, 5.389, 6.007], [5.521, 0.423, 1.826], [1.912, 0.327, 2.813], [4.185, 7.177, 1.154], [7.305, 2.964, 2.236], [7.951, 2.333, 5.315], [8.474, 6.496, 9.257], [0.923, 0.231, 6.938], [0.28, 2.516, 4.975], [7.428, 0.802, 10.296], [5.704, 7.745, 8.74], [2.801, 3.248, 4.168], [9.289, 5.416, 4.618], [9.851, 1.104, 1.582], [9.085, 6.781, 1.759], [2.501, 4.743, 0.178], [4.346, 6.012, 6.302], [9.679, 8.361, 6.002], [1.92, 0.291, 10.293], [4.07, 2.909, 1.506], [6.995, 7.132, 6.045], [7.329, 8.694, 3.469], [9.769, 4.096, 0.617], [5.046, 3.281, 6.512], [3.231, 1.506, 8.205], [1.292, 6.016, 2.237], [5.724, 0.228, 6.991], [0.863, 2.799, 8.075], [6.505, 4.694, 4.237], [4.727, 8.845, 4.245]], "B": [[3.261, 7.047, 3.891], [4.758, 9.715, 9.636], [0.258, 8.404, 8.859], [5.981, 4.915, 1.527], [1.147, 8.525, 0.904], [9.716, 10.265, 4.308], [7.204, 2.034, 7.609], [9.613, 4.492, 8.188], [3.077, 4.595, 7.884]], "O": [[1.365, 4.019, 4.894], [1.254, 1.272, 1.265], [6.947, 3.137, 6.744], [8.723, 9.211, 4.433], [7.122, 7.431, 9.541], [4.501, 4.545, 7.635], [0.422, 7.53, 1.477], [2.703, 6.283, 1.081], [5.806, 3.545, 1.266], [9.223, 1.297, 4.55], [0.281, 4.444, 7.28], [4.49, 8.263, 10.071], [10.014, 7.272, 9.105], [0.25, 1.876, 6.676], [2.113, 9.308, 1.461], [6.29, 7.916, 4.665], [4.892, 1.719, 7.542], [5.359, 5.909, 0.954], [7.331, 1.917, 8.924], [4.035, 1.249, 2.026], [9.872, 5.763, 2.995], [9.979, 3.558, 9.239], [5.592, 6.955, 7.157], [9.064, 2.851, 1.679], [9.047, 0.346, 0.265], [7.375, 0.933, 6.707], [3.11, 9.906, 3.94], [8.496, 5.17, 8.135], [5.124, 4.784, 5.247], [8.228, 7.969, 6.845], [2.531, 5.307, 8.93], [3.464, 3.934, 2.761], [2.115, 6.382, 3.753], [6.894, 2.931, 3.999], [5.877, 9.627, 3.024], [0.988, 9.015, 9.923], [3.257, 3.184, 0.04], [0.319, 9.022, 7.636], [9.216, 3.674, 5.015], [2.707, 5.523, 6.654], [5.392, 9.466, 8.303], [2.566, 3.179, 7.756], [1.742, 1.742, 4.064], [6.959, 4.985, 2.539], [7.889, 7.879, 2.107], [10.28, 6.602, 5.584], [7.633, 5.748, 5.076], [1.393, 1.196, 8.814], [3.801, 7.361, 5.129], [0.989, 4.584, 1.147], [5.802, 10.285, 0.121], [3.991, 2.453, 5.234], [7.017, 1.344, 1.647], [3.571, 0.207, 9.537], [2.65, 0.48, 6.771], [4.075, 7.609, 2.889], [0.011, 0.018, 2.985], [4.977, 10.126, 5.529], [0.303, 9.818, 5.391], [8.818, 5.584, 0.468]]}}, "structure_relaxed_by_dft": {"cubic_cell_side_angstrom": 10.333, "positions_angstrom": {"Al": [[3.445, 0.722, 5.211], [1.164, 5.389, 5.987], [5.511, 0.414, 1.83], [1.923, 0.319, 2.8], [4.17, 7.168, 1.154], [7.292, 2.955, 2.233], [7.943, 2.327, 5.301], [8.454, 6.487, 9.235], [0.918, 0.238, 6.946], [0.28, 2.512, 4.958], [7.422, 0.798, 10.286], [5.694, 7.736, 8.736], [2.807, 3.251, 4.153], [9.267, 5.408, 4.615], [9.839, 1.094, 1.585], [9.059, 6.768, 1.757], [2.491, 4.735, 0.196], [4.342, 6.009, 6.303], [9.678, 8.349, 5.992], [1.911, 0.286, 10.269], [4.067, 2.89, 1.487], [6.995, 7.124, 6.05], [7.312, 8.678, 3.468], [9.747, 4.086, 0.612], [5.047, 3.285, 6.505], [3.23, 1.513, 8.19], [1.276, 6.005, 2.246], [5.729, 0.226, 6.974], [0.855, 2.805, 8.058], [6.489, 4.693, 4.227], [4.717, 8.83, 4.25]], "B": [[3.256, 7.032, 3.896], [4.75, 9.708, 9.617], [0.267, 8.376, 8.842], [5.962, 4.9, 1.501], [1.153, 8.498, 0.907], [9.711, 10.243, 4.295], [7.191, 2.047, 7.606], [9.588, 4.494, 8.16], [3.076, 4.596, 7.886]], "O": [[1.367, 4.013, 4.878], [1.257, 1.269, 1.26], [6.936, 3.148, 6.735], [8.712, 9.188, 4.421], [7.118, 7.438, 9.535], [4.505, 4.547, 7.635], [0.412, 7.515, 1.485], [2.682, 6.282, 1.09], [5.798, 3.522, 1.243], [9.212, 1.298, 4.525], [0.282, 4.451, 7.262], [4.479, 8.253, 10.058], [10.005, 7.24, 9.087], [0.24, 1.88, 6.661], [2.12, 9.288, 1.458], [6.283, 7.904, 4.673], [4.898, 1.72, 7.533], [5.327, 5.889, 0.927], [7.326, 1.914, 8.92], [4.019, 1.236, 2.022], [9.846, 5.754, 2.994], [9.959, 3.559, 9.221], [5.591, 6.943, 7.157], [9.047, 2.841, 1.674], [9.044, 0.333, 0.26], [7.366, 0.946, 6.687], [3.104, 9.877, 3.936], [8.46, 5.163, 8.109], [5.107, 4.788, 5.235], [8.225, 7.97, 6.845], [2.526, 5.305, 8.935], [3.476, 3.926, 2.742], [2.107, 6.363, 3.761], [6.875, 2.928, 3.994], [5.863, 9.607, 3.029], [0.999, 8.986, 9.903], [3.238, 3.17, 0.032], [0.324, 9.0, 7.622], [9.201, 3.669, 5.005], [2.703, 5.532, 6.656], [5.393, 9.452, 8.287], [2.561, 3.177, 7.739], [1.757, 1.736, 4.059], [6.936, 4.974, 2.525], [7.862, 7.865, 2.103], [10.264, 6.593, 5.573], [7.617, 5.743, 5.071], [1.382, 1.192, 8.787], [3.794, 7.361, 5.135], [0.981, 4.565, 1.161], [5.788, 10.283, 0.121], [3.99, 2.455, 5.225], [7.012, 1.326, 1.662], [3.558, 0.212, 9.514], [2.646, 0.488, 6.758], [4.073, 7.59, 2.891], [0.03, 0.007, 2.976], [4.964, 10.117, 5.521], [0.308, 9.811, 5.39], [8.798, 5.573, 0.461]]}}, "run_times": ["melt and quench on the learned potential PET-MAD-S 1.6, 6 runs (100 atoms): 6,317 to 7,659 s each on 4 vCPUs (AMD EPYC).", "r²SCAN+rVV10 relaxation in VASP, 6 runs (100 atoms): 171 to 390 s each on 16 vCPUs (AMD EPYC, Intel Xeon).", "r²SCAN response to a field in VASP, 4 runs (100 atoms): 382 to 1,039 s each on 16 vCPUs (AMD EPYC, Intel Xeon).", "r²SCAN+rVV10 force constants in VASP, 4 runs (100 atoms): 320 to 530 s each on 16 vCPUs (AMD EPYC, Intel Xeon).", "r²SCAN+rVV10 elastic constants in VASP, 6 runs (100 atoms): 412 to 777 s each on 16 vCPUs (AMD EPYC, Intel Xeon).", "HSE06 levels in VASP, 4 runs (100 atoms): 84 to 112 s each on 16 vCPUs (AMD EPYC, Intel Xeon).", "r²SCAN optical spectrum in VASP, 4 runs (100 atoms): 263 to 402 s each on 16 vCPUs (AMD EPYC, Intel Xeon)."]}